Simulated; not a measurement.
{"formula": "CeIrAl4Si2", "space_group": "P4/mmm", "property": "Mössbauer parameters", "of": {"nucleus": "193Ir"}, "method": {"name": "r²SCAN", "program": "dft", "known_error": "These runs use the DFT code's usual PAW data, as the ground state did."}, "notes": ["The hyperfine field rests on the calculated magnetic order, leaves out its orbital and dipolar parts, which can be as large, and isn't given as a value. It has hardly been tested at this nucleus, and may be several times off.", "Spin–orbit coupling is left out, which can move the gradients at and beside Ce and Ir. In our tests it moved some heavy elements' by next to nothing, and Bi's in Bi₂Se₃ by over half.", "The gradients are those of the magnetic state, whose order, uneven filling of the orbitals or slight distortion can give a site a gradient or an asymmetry that the structure's symmetry forbids.", "The remaining notes are on the crystal's structure and ground state.", "r²SCAN leaves the 4f electron of trivalent Ce at the Fermi level, which can make an insulator a metal. A partly filled 4f shell has several states in r²SCAN, and a calculation can end in one that is up to 0.1 eV per atom above the lowest.", "r²SCAN can give a metal moments that are too large, or that the real one lacks, and can choose the wrong order."], "caution": "The crystal's structure or ground state is in some doubt; see the notes after the results.", "structure": {"cell": {"a": 4.238, "c": 8.006}, "sites": [["Ce", "1a", 0, 0, 0], ["Ir", "1b", 0, 0, 0.5], ["Al", "4i", 0, 0.5, 0.3326], ["Si", "2h", 0.5, 0.5, 0.1428]], "relaxed_in": "r²SCAN", "starting_structure": "a calculated one from the Materials Project"}, "values": {"sites": {"Ir": {"isomer_shift_mm_per_s": 1.02, "quadrupole_splitting_mm_per_s": 1.59, "Vzz_1e21_V_per_m2": 10.2, "asymmetry": 0.26, "Vzz_axis": "along c", "contact_hyperfine_field_T": null}}}, "ground_state": {"method": "r²SCAN", "program": "dft", "energy_above_hull_meV_per_atom": 0, "magnetic_order": "antiferromagnetic", "kind_of_order_is_decided_in_this_method": false}, "notes_on_the_results": {"notes": ["The parameters are for atoms at rest. Velocities are for the γ ray of 73 keV. The splitting has the sign of eQVzz, for the ground level's tabulated quadrupole moment Q of +751 mb (Stone, IAEA, INDC(NDS)-0833, 2021).", "At Ir the calculation gives a contact hyperfine field of size 0.1 T.", "By Löwdin's projections in the DFT code, Ir's d orbitals hold 8.26 electrons, and dxy + dx²−y² − (dxz + dyz)/2 − dz² is −0.01, with z along the axis of Vzz. These counts move charge from anions to cations, so they compare only between sites with like neighbours, and to about 0.03 electron. A positive imbalance makes Vzz more positive, but uneven p orbitals, which aren't counted, often outweigh it.", "The isomer shift is against Ir metal, from the density at the nucleus by a straight line that is fitted to the measured shifts of 7 sites. So few sites make the known error itself unsure, and five of them are complex ions, which we calculated in salts of our own choice.", "The remaining notes are on the crystal's structure and ground state.", "The magnetic order is undecided, since the lowest states are too close to rank with confidence.", "In its magnetic order, a distortion strains the crystal by up to 0.4%, which is averaged out in the structure that is given."]}, "run_times": {"this_property": ["r²SCAN single point with electric field gradients (16 atoms, 660 k-points, spin-polarised): 2.7 min on 4 vCPUs (Intel Xeon).", "r²SCAN single point with electric field gradients on a coarser k-mesh as a check (16 atoms, 300 k-points, spin-polarised): 2.9 min on 4 vCPUs (Intel Xeon).", "r²SCAN single point (16 atoms, 288 k-points, spin-polarised): 35 s on 16 vCPUs (AMD EPYC).", "Together these used 32 vCPU-minutes."]}}